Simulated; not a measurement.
{"formula": "RbGdNiO3", "space_group": "Cmcm", "property": "relaxed structure and formation energy", "method": {"name": "r²SCAN+U (U = 2.4 eV on Ni)", "program": "dft", "known_error": "On oxides and halides with a U in our tests, it missed measured formation enthalpies by 0.03 eV per atom and volumes by 1% on average. Its competing phases and elements may have used any of our builds. Put on one zero, their energies agreed within 0.13 meV per atom in nine of ten, but about one magnetic run in fifty ended in another state."}, "notes": ["A learned potential took the relaxation's first steps, and DFT finished it. No distortion of lower symmetry was looked for, except any that an order of spins or orbitals brings, so the crystal may be unstable against one.", "The hull is built from a list of measured and predicted phases of these elements, in the same method. Most of those were relaxed by a learned potential and then loosely by DFT, which in a few left the potential's cell as it was.", "The energies of the metals with a U, and of O₂, F₂ and Cl₂, each have a shift that is fitted to measured formation enthalpies.", "A label such as O1 counts that element's sites, in the structure's order.", "The formation energy is relative to bcc Rb, ferromagnetic hcp Gd, Ni's fitted energy and O₂'s fitted energy.", "Our list of phases has no other structure of this formula, so none was compared.", "Its gap is called direct or indirect in the zone of the magnetic cell, which is twice as large as the crystal's primitive cell and folds its bands.", "In our tests on oxides, the gap in r²SCAN with a U missed measured ones by 0.5 eV on average, and was about as often too wide as too narrow.", "r²SCAN+U can choose the wrong magnetic order, or give one to a crystal that really has none."], "caution": "Some of these results are doubtful; see the notes after them.", "structure": {"cell": {"a": 3.53, "b": 12.688, "c": 9.312}, "sites": [["Rb", "4c", 0, 0.2807, 0.25], ["Gd", "4a", 0, 0, 0], ["Ni", "4c", 0, 0.5564, 0.25], ["O", "4c", 0, 0.9712, 0.25], ["O", "8f", 0, 0.3907, 0.5575]], "relaxed_in": "r²SCAN+U (U = 2.4 eV on Ni)", "before_relaxation": {"source": "a calculated one from the Open Quantum Materials Database", "space_group": "Cmcm", "cell": {"a": 3.57, "b": 12.259, "c": 9.18}, "sites": [["Rb", "4c", 0, 0.2721, 0.25], ["Gd", "4a", 0, 0, 0], ["Ni", "4c", 0, 0.5507, 0.25], ["O", "4c", 0, 0.9717, 0.25], ["O", "8f", 0, 0.3887, 0.5602]]}}, "values": {"formation_energy_eV_per_atom": -2.223, "energy_above_hull_meV_per_atom": 146, "band_gap_eV": 2.35, "gap_is_direct": false, "least_direct_gap_eV": 2.36, "density_g_per_cm3": 5.56, "volume_Å3_per_atom": 17.38, "magnetic_order": "antiferromagnetic", "kind_of_order_is_decided_in_this_method": true, "net_moment_μB_per_formula_unit": 0.0, "dimensions_of_bonding": 3, "is_polar": false, "nearest_neighbours_Å": {"Ni–O": 1.91, "Gd–O": 2.31, "Rb–O": 2.99}, "neighbours": {"Rb": "8 O (2 at 2.99, 2 at 3.19 and 4 at 3.33 Å) [1 more O at 3.93 Å]", "Gd": "6 O (4 at 2.31 and 2 at 2.36 Å) [GdO₆ octahedron, angles 80 to 100°]", "Ni": "4 O (2 at 1.91 and 2 at 2.07 Å) [NiO₄, with angles of 101, 117 and 139°]", "O1": "2 Ni at 2.07 Å (117° apart), 2 Gd at 2.36 Å and 2 Rb at 2.99 Å", "O2": "1 Ni at 1.91 Å, 2 Gd at 2.31 Å and 3 Rb (1 at 3.19 and 2 at 3.33 Å)"}, "shortest_distances_of_other_pairs_Å": {"Gd–Ni": 3.01, "Rb–Ni": 3.35, "Rb–Rb": 3.53, "Gd–Gd": 3.53, "Ni–Ni": 3.53}, "lowest_mixture_of_other_formulas": [{"formula": "RbGdO2", "space_group": "R-3m", "share_of_atoms": 0.667, "formation_energy_eV_per_atom": -2.937, "structure_is_from": "the Materials Project"}, {"formula": "NiO", "space_group": "Fm-3m", "share_of_atoms": 0.333, "formation_energy_eV_per_atom": -1.234, "structure_is_from": "the Materials Project"}], "energy_above_that_mixture_meV_per_atom": 146}, "notes_on_the_results": {"notes": ["Through its 6 O, Gd shares edges with 2 Gd and 4 Ni, and corners with 2 Gd (Gd–O–Gd 162°). Through its 4 O, Ni shares edges with 4 Gd, and corners with 2 Ni (Ni–O–Ni 117°). That count leaves out Rb.", "In rougher runs, whose k-points may differ, another magnetic order lies only 1.1 meV per Gd or Ni atom above the one that is given, and has a gap in r²SCAN+U that is about 0.6 eV narrower.", "Occupations of the d shells' natural orbitals, out of 1 for each spin, with U = 2.4 eV on Ni: Ni, majority 1.00, 0.99 × 3, 0.98 and minority 0.99 × 2, 0.98, 0.22, 0.11.", "The electrons with a U may settle in several states, and this is the lowest that a search found in this cell."]}, "run_times": {"relaxation_and_ground_state": ["The learned potential PET-OMat, first guess at the structure, which DFT may not use (12 atoms): 10 s on 4 vCPUs (AMD EPYC).", "r²SCAN+U single point, 21 runs (spin-polarised): from 13 s to 69 s (both of those: 12 atoms, 81 k-points) on 4 vCPUs, summing to 13 min.", "r²SCAN+U single point, 4 runs (24 atoms, spin-polarised): from 6 s (40 k-points, light settings) to 49 s (96 k-points) on 16 vCPUs, summing to 79 s.", "r²SCAN+U search for the lowest filling of the orbitals, 2 runs (spin-polarised, light settings): 18 s (24 atoms, 8 k-points) and 65 s (12 atoms, 12 k-points) on 4 vCPUs.", "r²SCAN+U relaxation, 2 runs (spin-polarised, 5 steps): 10 s (12 atoms, 81 k-points) and 25 s (24 atoms, 24 k-points) on 16 vCPUs.", "r²SCAN+U single point with band energies, 3 runs (24 atoms, 96 k-points, spin-polarised): from 14 s (bands at 10 k-points) to 49 s (bands at 40 k-points) on 16 vCPUs, summing to 89 s.", "Together these used 1.8 vCPU-hours."]}}